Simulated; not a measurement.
{"formula": "Ca4AuSn3", "space_group": "P4/mmm", "property": "plasma frequency and Fermi velocity", "method": {"name": "r²SCAN", "program": "The DFT code and BoltzTraP2 26.3.1", "known_error": "In our tests on 28 metals, its plasma frequencies missed the measured ones by 13% in the median and were mostly too high, most of all in the magnets Fe and FeSn, at 1.7 and 2.6 times the measured."}, "notes": ["BoltzTraP2 interpolated the bands from 630 irreducible k-points. The sums over the Fermi surface are at 300 K, without spin–orbit coupling. The plasma frequency is Drude's, unscreened. All electrons are taken to have one mean free path λ, which isn't calculated. Correlations that make electrons heavier are left out."], "values": {"plasma_frequency_eV": 5.52, "rms_fermi_velocity_1e5_m_per_s": 8.94, "resistivity_times_mean_free_path_1e-16_ohm_m2": 15.7, "lowest_plasma_frequency_eV": 2.32, "highest_plasma_frequency_eV": 6.56, "resistivity_times_mean_free_path_along_best_axis_1e-16_ohm_m2": 11.3, "resistivity_times_mean_free_path_along_worst_axis_1e-16_ohm_m2": 68.2}, "structure": {"cell": {"a": 3.552, "c": 16.997}, "sites": [["Ca", "2g", 0, 0, 0.108], ["Ca", "2g", 0, 0, 0.3671], ["Au", "1c", 0.5, 0.5, 0], ["Sn", "1d", 0.5, 0.5, 0.5], ["Sn", "2h", 0.5, 0.5, 0.2367]], "relaxed_in": "r²SCAN", "starting_structure": "a calculated one from the Alexandria database"}, "ground_state": {"method": "r²SCAN", "program": "dft", "energy_above_hull_meV_per_atom": 51, "magnetic_order": "none"}, "notes_on_the_results": {"notes": ["The plasma frequency is 6.56 eV in the ab plane and 2.32 along c, with a root mean square of 5.52. On their own k-mesh, these sums have 0.39 states per eV and atom at the Fermi level.", "The resistivity times λ is 11.3 × 10⁻¹⁶ Ω m² in the ab plane and 68.2 along c, with a harmonic mean of 15.7."]}, "run_times": {"this_property": ["r²SCAN single point with band energies (8 atoms, 256 k-points, bands at 45 k-points): 17 s on 4 vCPUs (AMD EPYC).", "r²SCAN single point with band energies, 6 runs (8 atoms, 256 k-points): from 9 s (bands at 255 k-points) to 16 s (bands at 630 k-points) on 16 vCPUs (AMD EPYC), summing to 76 s.", "BoltzTraP2, band interpolation and Boltzmann transport, 4 runs (8 atoms, 7 bands): from 14 s (45 irreducible k-points) to 17 s (255 irreducible k-points) on 4 vCPUs (Intel Xeon), summing to 60 s.", "Together these used 25 vCPU-minutes."]}}